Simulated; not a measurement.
{"formula": "YAl7N8", "space_group": "Cm", "property": "point defect", "of": {"defect": "Al vacancy", "site": ["Al", "4b", 0.3453, 0.2474, 0.1841]}, "method": {"name": "HSE06 supercell at one k-point, with the atoms held where r²SCAN left them after a search in PBEsol, and corrected for its size", "program": "VASP 6.6.1, with our DFT code for the band gap and the permittivities, and pydefect 0.10.1 for the correction", "known_error": "This sort of defect wasn't checked systematically, but donors' levels deeper than 0.1 eV were 0.3 eV from measured ones on average, and anion vacancies' 0.5 eV."}, "notes": ["At a charge of −1 or above, the vacancy's holes can bond the anions around it in many ways. So further starting structures brought those anions together, or moved one towards the empty site. The most promising new structures, if any, were also relaxed in r²SCAN, and count where it finds them clearly lower. A still lower one isn't ruled out.", "Each charge's spin was chosen at a k-point that splits degenerate levels, and in PBEsol unless another came close there, so a higher one may be the true one. Only the nearest neighbours are listed, so longer bonds may be left out.", "The remaining notes are on the crystal's structure and ground state.", "The gap in r²SCAN is typically 20 to 30% too narrow, by our tests."], "caution": "Some of these results are doubtful; see the notes after them.", "values": {"host_band_gap_eV": 4.53, "stable_charges": null, "transition_levels": [{"charges": "+3/+1", "above_valence_band_eV": null, "below_conduction_band_eV": null}, {"charges": "+1/0", "above_valence_band_eV": null, "below_conduction_band_eV": null}, {"charges": "0/-1", "above_valence_band_eV": null, "below_conduction_band_eV": null}, {"charges": "-1/-3", "above_valence_band_eV": 2.32, "below_conduction_band_eV": 2.21}]}, "structure": {"cell": {"a": 10.182, "b": 6.377, "c": 7.505, "beta": 132.21}, "sites": [["Y", "2a", 0, 0, 0], ["Al", "2a", 0.0957, 0, 0.6747], ["Al", "2a", 0.5066, 0, 0.017], ["Al", "2a", 0.5782, 0, 0.6701], ["Al", "4b", 0.2526, 0.2555, 0.5069], ["Al", "4b", 0.3453, 0.2474, 0.1841], ["N", "2a", 0.219, 0, 0.0078], ["N", "2a", 0.285, 0, 0.6752], ["N", "2a", 0.7011, 0, 0.0124], ["N", "2a", 0.7467, 0, 0.6391], ["N", "4b", 0.0348, 0.2706, 0.1953], ["N", "4b", 0.4445, 0.2547, 0.5126]], "relaxed_in": "r²SCAN", "starting_structure": "an ordered model of a disordered alloy, made by putting other elements into a structure from the Materials Project or the Crystallography Open Database and relaxing it with the learned potential PET-OMat"}, "ground_state": {"method": "r²SCAN", "program": "our DFT code", "energy_above_hull_meV_per_atom": 152, "magnetic_order": "none"}, "notes_on_the_results": {"notes": ["Charges from +3 to −3 were calculated, in a supercell of 64 atoms whose images lie 9.8 Å apart. There, at one mean-value k-point, away from Γ, VASP relaxed 53 defect structures with PBEsol, and then, with r²SCAN, the best at each charge that the defect held. A relaxation stops, often at its first step in the second functional, once it is predicted to gain under 4 meV more in the first or 8 meV in the second, and that gain is counted. One that runs out of steps may have up to 50 meV left. The size correction (after Kumagai and Oba) uses a static permittivity of 8.8 to 10.2 by axis. Of three sites it is on the one that is lowest at a charge of −3, by 0.34 and 1.01 eV in PBEsol. Its other charges were started only there, and on another site its levels may differ. Of the five sites that Al has, only three were calculated.", "VASP then ran HSE06 on eight of the defect's structures and on the perfect cell, with the atoms held. Those are the states that were stable in r²SCAN or might become so, and the hybrid hasn't tested any other charge. The valence-band top is the perfect cell's highest level, moved by r²SCAN's step from its k-point to the true top, and the gap of 4.5 eV is HSE06's by our DFT code.", "The study in r²SCAN has these doubts. At a charge of +3, but for the move of the valence-band top to HSE06's, holes are bound hardly more deeply than in the perfect crystal, if at all, and may lie on the host. So that charge isn't counted. With the Fermi level at the valence-band top, Y on Al's site and a distant vacancy of Y together may cost less, so there this vacancy may turn into such a pair. With the Fermi level at the valence-band top, N on Al's site and a distant vacancy of N together cost 0.7 eV less, so there this vacancy may turn into such a pair. A separate search, for the crystal's neutral vacancies, which our DFT code relaxed from a learned potential's guesses, found this defect lower, with a formation energy at the valence-band top of 5.16 eV at a charge of 0, though perhaps on another site. So a stable charge or a level may be missing or wrong here. Whether a charge more positive than +1 is stable isn't known, since that turns on an energy that this method can't give. The hybrid ran only on its structures, so a level beside a charge of +3 isn't settled here either.", "A hybrid can put a charge's structures and spins in another order than r²SCAN does, and tends to favour bonds between anions. So any other one that r²SCAN had relaxed was to be repeated too, if by r²SCAN's differences of energy it would come within 0.2 eV of being stable in HSE06, or within 0.8 eV where it has more such bonds than r²SCAN's choice. None came so near.", "The level (−1/−3) lies 2.32 eV above the valence-band top and 2.21 eV below the conduction-band bottom. It takes more than one electron at once, but there the charge −2 lies 0.08 eV higher, so near that a negative U isn't shown.", "At a charge of −3, its 4 nearest N (at first 1.88 to 1.97 Å away) move by 0.2 to 0.7 Å outwards. At a charge of −1, one N atom nearby moves 1.4 Å away from the site, and then has 1 N at 1.64 Å and 1 Al at 1.85 Å. At a charge of 0, with one unpaired electron and 60% of the atoms' spin on one N, one N atom nearby moves 1.3 Å, and then has 1 N at 1.36 Å. At a charge of +1, with two unpaired electrons and 77% of the atoms' spin on two N, one N atom nearby moves 1.4 Å, and then has 1 N at 1.30 Å. At a charge of +3, one N atom nearby moves 1.5 Å towards the site, and then has 2 N at 1.27 to 1.43 Å, while one other N atom moves 1.4 Å.", "At a charge of +1, HSE06 leaves a force of 1.8 eV/Å, net of any in the perfect cell, on an atom, so that state might gain up to some tenths of an eV by relaxing.", "The charge 0 is stable by only 0.07 eV, which is within this method's error, so it may not be stable at all. HSE06 often makes so wide a gap too narrow, by a few tenths of an eV or, in the widest, by over 2 eV, so levels may lie further from one edge or both than is given, and one just inside the true gap may be missed.", "At some charges this defect may have a lower structure than the one that is described here, on this site or another. So the values that this is likeliest to change aren't given, and the others are for the structures that were found."]}, "run_times": {"this_property": ["Our DFT code, r²SCAN single point (16 atoms, 45 k-points): 6 s on 4 vCPUs (AMD EPYC).", "Our DFT code, HSE06 single point with band energies (16 atoms, 3×3×3 k-mesh, bands at 1 k-point): 25 s on 16 vCPUs (AMD EPYC).", "Our DFT code, r²SCAN single point with band energies (16 atoms, 108 k-points, bands at 4 k-points): 12 s on 4 vCPUs (AMD EPYC).", "Our DFT code, r²SCAN DFPT Γ-point phonons, permittivity and Born charges with their ground state (16 atoms, 45 k-points, further k-points of its own for the field's response): 26 s on 16 vCPUs (AMD EPYC).", "pydefect, finite-size charge corrections, 75 runs: 2 to 3 s each on 4 vCPUs, summing to 2.8 min.", "Its runs, timed or not, include those on the perfect crystal, and the semilocal search for the defect's structures."]}}